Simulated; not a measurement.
{"material": "ZrO2 with N on 1.56% of the anion sites and H on 1.56% of the anion sites, stress-free", "series": ["Fluorite oxides with 1 N on anion sites and 1 H on anion sites, in a cell of 32 formula units, stress-free: the host changes", "ZrO2 with 1 N on anion sites and 1 X on anion sites, in a cell of 32 formula units, stress-free: the element X changes", "ZrO2 with n N on anion sites and n H on anion sites, in a cell of 32 formula units, stress-free: the number n changes"], "method": "Plane-wave PAW DFT in our DFT code, with static nuclei, in a neutral periodic cell of 32 formula units, Zr32O62NH. Structures were searched with the learned potential PET-MAD, which also proposed the steps, and relaxed on r²SCAN+rVV10's forces at the k-point (¼, ¼, ¼). Values in r²SCAN, PBEsol and LDA are each relaxed again in that functional, on its own lattice, and HSE06's are single points on the r²SCAN+rVV10 structures. Energies, gaps and charges are taken on four k-points that include Γ, after a search for lower electronic states, which also tries spin in the main method, and in the others if the gap is narrow. A gap is between the last filled and the first empty level there, a defect's included. The smooth cutoff is centred at 570 eV, or 510 eV in HSE06. The cell's edges are free and its angles held, but for the monoclinic phase's own. The polar phase's long axis is a, its polar and spacer layers alternate along b, and its polar axis is c. Space groups are those of the pure oxides. Each phase was tested for a plateau by relaxing its atoms further, towards 0.001 eV/Å, and then its cell if they moved, and any fall of over 0.5 meV per formula unit was kept. Coordinations are Hoppe's effective ones, with their weighted bond lengths. PET-MAD tried each compensating vacancy or guest anion on each site in turn, separately in each stress-free phase. The search for the tetragonal phase leans against forms in which Hf and Zr lose their eighth bond, and of two searches for a sevenfold phase, one that keeps it whole is preferred to one that half collapses. Two cells' levels are lined up by the mean electrostatic potential at their O atoms. There is no vibrational, surface or interface energy.", "known_errors": ["The checks against measurements give mean differences, for r²SCAN+rVV10 unless another method is named. Our marks were set beforehand. A value's is in brackets, and changes between compositions or stresses have to be within 50% of their size, with 80% going the right way.", "The polar phase's lattice constants, against measured ones of HfO2 with Ce, Y or Zr and of ZrO2: 0.6% off on 16 values (mark 1%). This met our marks.", "The HSE06 gap, against a film of Hf0.5Zr0.5O2: 6% too high on 1 value (mark 10%). This met our marks.", "The tetragonal phase's energy over the monoclinic's at 0 K, against the heats of that change in hot HfO2 and ZrO2: 28% too high on 2 values (mark 30%); the change is 98% off. This missed our marks.", "Whether the dopants with which one lab found a high remanent polarisation (Y, La, Sr, Ba, Nd, Sm and Er) favour polar over monoclinic HfO2, at 6.25%, more than those with a low one (Al, Ga, In, Mg, Co and Ni): 42 of 42 pairs go the right way. This met our marks. The order within either group wasn't tested.", "Which way HfO2's phases move with more Y, Sr, Ba, Mg or Ce, against experiment: 5 of 6 go the right way. This met our marks. The wrong one is Mg's.", "Other dopants weren't checked, nor the effects of vacancies or strain.", "VASP's r²SCAN+rVV10 differs by 6% on 23 energies (of 36 meV per formula unit on average).", "In undoped crystals, on 33 energies (of 47 meV per formula unit on average), the differences from the RPA are 6% for r²SCAN+rVV10, 33% for r²SCAN, 13% for PBEsol, 35% for LDA and 50% for HSE06.", "A doped cell's stress-free phases are searched twice, the second time harder. So a lower form may remain.", "Another quasi-random arrangement of the dopants changed 84 energies between phases by 24% on average, and 28 meV per formula unit at most."], "energy_over_the_polar_phase_meV_per_formula_unit": {"monoclinic (P2₁/c)": {"r²SCAN+rVV10": -41.3, "r²SCAN": -57.5, "PBEsol": -59.1, "LDA": -46.3, "HSE06": -70.2, "methods_agree_on_the_sign": "yes"}, "antipolar orthorhombic (Pbca)": {"r²SCAN+rVV10": -12.7, "r²SCAN": -9.1, "PBEsol": -10.2, "LDA": -11.9, "HSE06": -6.7, "methods_agree_on_the_sign": "yes"}, "tetragonal (P4₂/nmc)": {"r²SCAN+rVV10": 25.1, "r²SCAN": 29.3, "PBEsol": 24.4, "LDA": 8.0, "HSE06": 30.6, "methods_agree_on_the_sign": "yes"}}, "lowest_of_these": {"r²SCAN+rVV10": "monoclinic", "r²SCAN": "monoclinic", "PBEsol": "monoclinic", "LDA": "monoclinic", "HSE06": "monoclinic"}, "changes": {"from": "ZrO2, stress-free", "the monoclinic (P2₁/c) phase's energy over the polar phase's, in meV per formula unit": {"r²SCAN+rVV10": -7.1, "r²SCAN": -7.1, "PBEsol": -6.4, "LDA": -6.8, "HSE06": -7.5, "methods_agree_on_the_sign": "yes"}, "the antipolar orthorhombic (Pbca) phase's energy over the polar phase's, in meV per formula unit": {"r²SCAN+rVV10": 1.1, "r²SCAN": 0.9, "PBEsol": 1.0, "LDA": 1.3, "HSE06": 0.7, "methods_agree_on_the_sign": "too close to tell"}, "the tetragonal (P4₂/nmc) phase's energy over the polar phase's, in meV per formula unit": {"r²SCAN+rVV10": -1.7, "r²SCAN": -1.1, "PBEsol": -1.6, "LDA": -2.1, "HSE06": -1.1, "methods_agree_on_the_sign": "too close to tell"}, "the polar phase's gap, in eV": {"r²SCAN+rVV10": -0.41, "r²SCAN": -0.4, "PBEsol": -0.37, "LDA": -0.42, "HSE06": -0.56, "methods_agree_on_the_sign": "yes"}, "the polar phase's last filled and first empty levels, in eV": {"HSE06": [0.46, -0.1]}}, "phases": {"polar orthorhombic (Pca2₁)": {"search": "PET-MAD relaxed 171 starts, of which 171 kept this phase, and r²SCAN+rVV10 refined 12.", "r²SCAN+rVV10": {"a_b_c_A": [5.267, 5.061, 5.09], "volume_per_cation_site_A3": 33.92, "by_element": {"Zr": {"coordination": 6.8, "bond_A": 2.147, "bader_charge_e": 2.68}, "O": {"coordination": 3.4, "bond_A": 2.145, "bader_charge_e": -1.35}, "N": {"coordination": 3.9, "bond_A": 2.14, "bader_charge_e": -1.69}, "H": {"coordination": 2.8, "bond_A": 2.182, "bader_charge_e": -0.64}}, "mean_anion_shifts_from_fluorite_A": {"tetragonal_along_a": 0.354, "polar_along_c": 0.285, "antipolar_along_c": 0.277}, "rms_shift_from_the_pure_phase_A": 0.04}, "r²SCAN": {"a_b_c_A": [5.282, 5.072, 5.103]}, "PBEsol": {"a_b_c_A": [5.252, 5.051, 5.077]}, "LDA": {"a_b_c_A": [5.21, 5.017, 5.038]}, "gap_eV": {"r²SCAN+rVV10": 3.99, "r²SCAN": 4.0, "PBEsol": 3.5, "LDA": 3.48, "HSE06": 4.96}, "lowest_sites_found": [{"what": "N", "bonded_sites": ["Zr", "Zr", "Zr", "Zr"]}, {"what": "H", "bonded_sites": ["Zr", "Zr", "Zr"]}]}, "monoclinic (P2₁/c)": {"search": "PET-MAD relaxed 171 starts, of which 171 kept this phase, and r²SCAN+rVV10 refined 11.", "r²SCAN+rVV10": {"a_b_c_A": [5.303, 5.136, 5.223], "angles_deg": [90.0, 90.0, 99.3], "volume_per_cation_site_A3": 35.09, "by_element": {"Zr": {"coordination": 6.7, "bond_A": 2.142, "bader_charge_e": 2.67}, "O": {"coordination": 3.4, "bond_A": 2.143, "bader_charge_e": -1.34}, "H": {"coordination": 2.9, "bond_A": 2.15, "bader_charge_e": -0.62}, "N": {"coordination": 4.0, "bond_A": 2.151, "bader_charge_e": -1.71}}}, "r²SCAN": {"a_b_c_A": [5.336, 5.159, 5.217], "angles_deg": [90.0, 90.0, 99.5]}, "PBEsol": {"a_b_c_A": [5.301, 5.134, 5.204], "angles_deg": [90.0, 90.0, 99.7]}, "LDA": {"a_b_c_A": [5.251, 5.093, 5.173], "angles_deg": [90.0, 90.0, 99.7]}, "gap_eV": {"r²SCAN+rVV10": 3.96, "r²SCAN": 4.0, "PBEsol": 3.46, "LDA": 3.41, "HSE06": 4.9}, "last_filled_and_first_empty_levels'_shifts_from_the_polar_phase_eV": {"HSE06": [-0.11, -0.16]}, "lowest_sites_found": [{"what": "H", "bonded_sites": ["Zr", "Zr", "Zr"]}, {"what": "N", "bonded_sites": ["Zr", "Zr", "Zr", "Zr"]}]}, "antipolar orthorhombic (Pbca)": {"search": "PET-MAD relaxed 171 starts, of which 171 kept this phase, and r²SCAN+rVV10 refined 10.", "r²SCAN+rVV10": {"a_b_c_A": [5.258, 5.034, 5.092], "volume_per_cation_site_A3": 33.69, "by_element": {"Zr": {"coordination": 6.8, "bond_A": 2.15, "bader_charge_e": 2.68}, "O": {"coordination": 3.4, "bond_A": 2.147, "bader_charge_e": -1.35}, "N": {"coordination": 4.0, "bond_A": 2.139, "bader_charge_e": -1.69}, "H": {"coordination": 2.8, "bond_A": 2.183, "bader_charge_e": -0.64}}}, "r²SCAN": {"a_b_c_A": [5.267, 5.046, 5.106]}, "PBEsol": {"a_b_c_A": [5.245, 5.023, 5.079]}, "LDA": {"a_b_c_A": [5.208, 4.988, 5.039]}, "gap_eV": {"r²SCAN+rVV10": 3.87, "r²SCAN": 3.88, "PBEsol": 3.37, "LDA": 3.36, "HSE06": 4.85}, "last_filled_and_first_empty_levels'_shifts_from_the_polar_phase_eV": {"HSE06": [-0.01, -0.12]}, "lowest_sites_found": [{"what": "N", "bonded_sites": ["Zr", "Zr", "Zr", "Zr"]}, {"what": "H", "bonded_sites": ["Zr", "Zr", "Zr"]}]}, "tetragonal (P4₂/nmc)": {"search": "PET-MAD relaxed 171 starts, of which 171 kept this phase, and r²SCAN+rVV10 refined 11.", "r²SCAN+rVV10": {"a_b_c_A": [5.197, 5.081, 5.083], "volume_per_cation_site_A3": 33.55, "by_element": {"Zr": {"coordination": 6.7, "bond_A": 2.156, "bader_charge_e": 2.69}, "O": {"coordination": 3.4, "bond_A": 2.157, "bader_charge_e": -1.35}, "H": {"coordination": 2.6, "bond_A": 2.135, "bader_charge_e": -0.62}, "N": {"coordination": 3.7, "bond_A": 2.136, "bader_charge_e": -1.7}}, "rms_shift_from_the_pure_phase_A": 0.05, "share_of_Hf_and_Zr_with_eight_bonds_of_those_that_vacancies_allow": 1}, "r²SCAN": {"a_b_c_A": [5.223, 5.092, 5.094]}, "PBEsol": {"a_b_c_A": [5.173, 5.068, 5.07]}, "LDA": {"a_b_c_A": [5.107, 5.03, 5.032]}, "gap_eV": {"r²SCAN+rVV10": 4.06, "r²SCAN": 4.09, "PBEsol": 3.55, "LDA": 3.46, "HSE06": 5.07}, "last_filled_and_first_empty_levels'_shifts_from_the_polar_phase_eV": {"HSE06": [-0.02, 0.09]}, "lowest_sites_found": [{"what": "H", "bonded_sites": ["Zr", "Zr", "Zr", "Zr"]}, {"what": "N", "bonded_sites": ["Zr", "Zr", "Zr", "Zr"]}]}, "non-polar orthorhombic (Pbcn)": {"search": "PET-MAD relaxed 171 starts, of which 164 kept this phase, and r²SCAN+rVV10 refined 18.", "not_found": "In r²SCAN+rVV10 it relaxed to a structure nearer to the polar phase. It ended 0.04 Å rms from the pure polar phase, with 0 atoms over 0.7 Å from its sites, and 2% of the way to another variant of it. That end lies at +2.3 meV per formula unit from the polar phase."}}, "r²SCAN+rVV10_structure_of_the_polar_phase": {"cell_A": [[10.535, 0.0, 0.0], [0.0, 10.123, 0.0], [0.0, 0.0, 10.179]], "fractional_positions": {"Zr": "0.0147 0.0082 0.9999; 0.0167 0.0085 0.4982; 0.9845 0.2416 0.2492; 0.9842 0.2410 0.7490; 0.0162 0.5079 0.9996; 0.0154 0.5079 0.5005; 0.9835 0.7435 0.2487; 0.9849 0.7410 0.7499; 0.2379 0.0138 0.2463; 0.2339 0.0079 0.7473; 0.2658 0.2339 0.9949; 0.2655 0.2421 0.5000; 0.2305 0.5173 0.2521; 0.2354 0.5079 0.7520; 0.2658 0.7436 0.9998; 0.2656 0.7438 0.5019; 0.5111 0.0128 0.0049; 0.5157 0.0071 0.5013; 0.4890 0.2362 0.2522; 0.4856 0.2410 0.7496; 0.5145 0.5073 0.9994; 0.5145 0.5085 0.5000; 0.4839 0.7415 0.2501; 0.4853 0.7416 0.7518; 0.7360 0.0067 0.2506; 0.7341 0.0069 0.7519; 0.7654 0.2410 0.9997; 0.7661 0.2409 0.5005; 0.7334 0.5085 0.2496; 0.7346 0.5083 0.7499; 0.7646 0.7413 0.9990; 0.7656 0.7408 0.5003", "O": "0.1305 0.1488 0.1239; 0.1176 0.1450 0.3738; 0.1337 0.1439 0.6243; 0.1163 0.1429 0.8736; 0.0723 0.4097 0.1808; 0.1830 0.4098 0.4271; 0.0672 0.4091 0.6801; 0.1844 0.4115 0.9334; 0.1320 0.6474 0.1263; 0.1160 0.6446 0.3751; 0.1348 0.6429 0.6258; 0.1158 0.6443 0.8760; 0.0671 0.9119 0.1800; 0.1851 0.9110 0.4322; 0.0664 0.9089 0.6792; 0.1836 0.9107 0.9297; 0.3669 0.1059 0.3794; 0.3845 0.1068 0.6252; 0.3662 0.1045 0.8707; 0.4297 0.3434 0.4254; 0.3168 0.3405 0.6794; 0.4306 0.3418 0.9281; 0.3805 0.6012 0.1273; 0.3647 0.6080 0.3771; 0.3851 0.6060 0.6272; 0.3659 0.6077 0.8766; 0.3166 0.8392 0.1814; 0.4351 0.8392 0.4318; 0.3172 0.8398 0.6816; 0.4340 0.8402 0.9329; 0.6384 0.1423 0.1275; 0.6173 0.1417 0.3770; 0.6348 0.1435 0.6268; 0.6150 0.1448 0.8776; 0.5626 0.4081 0.1779; 0.6820 0.4076 0.4285; 0.5669 0.4090 0.6785; 0.6828 0.4091 0.9297; 0.6325 0.6437 0.1255; 0.6153 0.6429 0.3757; 0.6346 0.6435 0.6258; 0.6161 0.6428 0.8755; 0.5666 0.9096 0.1838; 0.6850 0.9092 0.4319; 0.5662 0.9096 0.6812; 0.6842 0.9094 0.9311; 0.8842 0.1057 0.1257; 0.8672 0.1064 0.3752; 0.8846 0.1052 0.6253; 0.8660 0.1062 0.8755; 0.8176 0.3414 0.1799; 0.9337 0.3401 0.4308; 0.8169 0.3401 0.6800; 0.9339 0.3398 0.9301; 0.8839 0.6052 0.1257; 0.8655 0.6054 0.3752; 0.8846 0.6055 0.6255; 0.8659 0.6056 0.8752; 0.8166 0.8393 0.1797; 0.9339 0.8399 0.4297; 0.8164 0.8392 0.6812; 0.9339 0.8397 0.9305", "N": "0.3814 0.1181 0.1263", "H": "0.3153 0.3467 0.1783"}}, "run_times": ["one phase's search with PET-MAD, and its r²SCAN+rVV10 relaxations in our DFT code, 10 runs (96 atoms): 512 to 2,980 s each on 8 vCPUs (AMD EPYC, AMD EPYC 9755, Intel Xeon).", "tighter r²SCAN+rVV10 relaxations of the phases in our DFT code, 4 runs (96 atoms): 48 to 74 s each on 8 vCPUs (AMD EPYC 9755).", "r²SCAN+rVV10 single points in our DFT code, with a search for lower electronic states and Bader charges (96 atoms): 1,360 s on 8 vCPUs (AMD EPYC 9755).", "the phases, bands and saddle relaxed again in r²SCAN, in our DFT code, with steps from PET-MAD (96 atoms): 1,379 s on 8 vCPUs (AMD EPYC 9755).", "tighter r²SCAN relaxations of the phases in our DFT code (96 atoms): 181 s on 8 vCPUs (AMD EPYC 9755).", "r²SCAN single points in our DFT code, with a search for lower electronic states (96 atoms): 664 s on 8 vCPUs (AMD EPYC 9755).", "the phases, bands and saddle relaxed again in PBEsol, in our DFT code, with steps from PET-MAD (96 atoms): 937 s on 8 vCPUs (AMD EPYC 9755).", "tighter PBEsol relaxations of the phases in our DFT code (96 atoms): 176 s on 8 vCPUs (AMD EPYC 9755).", "PBEsol single points in our DFT code, with a search for lower electronic states (96 atoms): 155 s on 8 vCPUs (AMD EPYC 9755).", "the phases, bands and saddle relaxed again in LDA, in our DFT code, with steps from PET-MAD (96 atoms): 1,272 s on 8 vCPUs (AMD EPYC 9755).", "tighter LDA relaxations of the phases in our DFT code (96 atoms): 114 s on 8 vCPUs (AMD EPYC 9755).", "LDA single points in our DFT code, with a search for lower electronic states (96 atoms): 143 s on 8 vCPUs (AMD EPYC 9755).", "HSE06 single points in our DFT code, with a search for lower electronic states (96 atoms): 60 s on one H100."]}